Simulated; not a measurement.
{"series": "The residual resistivity of Nb3Al (A15) as it loses its order", "what_changes": "the long-range chemical order, and lastly the lattice", "about": "These values are gathered from the members' own records, and the series may have further members that aren't given here. A pair of members is compared in the methods that have both. The methods disagree on it if two put it in opposite orders, each by more than any stated margin, and it's otherwise too close to tell if one is within that margin. Signs are counted likewise. A percentage is null where the mean size is within the margin. Agreement between methods doesn't show that they're right.", "quantities": [{"quantity": "the residual resistivity, in µΩ·cm", "methods_and_checks": [{"for": ["an order of 0.75", "an order of 0.00"], "about": "The Kubo–Greenwood formula on plane-wave DFT in VASP, with our own extrapolation from an added scattering rate η to none, in three random supercells of about 200 sites, with their atoms at rest after relaxations by a learned potential and then PBEsol. The cells' scatter leaves a value unsure by several per cent or more, in all the methods alike, so close members' order is unsure. We didn't calculate whether a crystal would hold so much disorder. We compared about 680 of our results with about 3 defects for each 100 sites, in PBEsol, with the dilute limit by another method and program, which they needn't match exactly. In hosts with ample carriers, about 530 defects with no spin gave a median of 0.99 times that limit, with four fifths between 0.78 and 1.22 times, and all between 0.3 and 2.5. Another 70 weak scatterers, whose limit is under 5 µΩ·cm, gave 0.8 to 2.3 times, and 34 that were run with spin 0.2 to 1.9. In semimetals and other hosts with few carriers, 46 gave 0.1 to 3.3 times. That leaves out the cases that we call unresolved and ten whose guests lay in another place, and no larger amount was compared. The functionals share these errors, so their spread is no bound on them. This method narrowly passed its lab check on crystals. r²SCAN (or PBEsol, for three with moments) was off by a factor of 1.32 on average, where our limit for passing is 1.35, against the measured residual resistivities of 21 crystals with 2 to 26% of vacancies or solutes. It gave 0.6 to 1.3 times the measured value, but 3.5 times for one nitride whose perfect crystal is unstable. It put in the right order all ten pairs that differ only in amount, and whose measured values differ by over 20%. None had interstitials or exchanged atoms, and none was of NiAl, TiN, Ru, Mo, Rh or Ir."}, {"for": ["amorphous"], "about": "The Kubo–Greenwood formula on plane-wave DFT in VASP, with our own extrapolation from an added scattering rate η to none, in three glasses of about 140 atoms that a learned potential quenched, with their atoms at rest after relaxations by a learned potential and then PBEsol. The cells' scatter leaves a value unsure by several per cent or more, in all the methods alike, so close members' order is unsure. We haven't tested the size of the glass's cell, or the speed of its quench. This method missed its lab check on glasses. r²SCAN (or PBEsol, for one with moments) was off by a factor of 1.5 on average, where our limit for passing is 1.35, against the measured resistivities of 14 amorphous alloys of transition metals with Si, Al or N. It was too low for 12 of them, and sevenfold too low for the richest in Si. It also put two of Ti with Si in the wrong order, among three pairs that differ only in composition. All were of two elements, only one had N, and none had Cu, Ru, Rh, Ir, B, C, O or two transition metals."}], "members": [{"member": "an order of 0.75", "note": "The perfect crystal should give zero, but gives 9.8 µΩ·cm in r²SCAN, 10 µΩ·cm in PBEsol and 11 µΩ·cm in LDA, as the fit can take low transitions between a crystal's own bands for scattering. This value may be too high by about as much. In our other runs this crystal has imaginary harmonic phonons in PBEsol, though those hadn't converged with their meshes, and the perfect supercell's atoms moved little here. ", "r²SCAN": 85.0, "PBEsol": 83.0, "LDA": 82.1}, {"member": "an order of 0.00", "note": "In our other runs this crystal has imaginary harmonic phonons in PBEsol, though those hadn't converged with their meshes, and the perfect supercell's atoms moved little here. ", "r²SCAN": 116.0, "PBEsol": 110.0, "LDA": 108.0}, {"member": "amorphous", "note": "A glass began to crystallise in its first quench, and was cooled again faster. A relaxation stopped early, with forces of up to 0.19 eV/Å and pressures of up to 0.3 GPa.", "r²SCAN": 129.0, "PBEsol": 122.0, "LDA": 120.0}], "agreement": {"margin": 2.0, "all methods": {"on_each_member's_sign": {"agree": 3, "disagree": 0}, "on_each_pair's_order": {"agree": 3, "disagree": 0}}, "PBEsol against r²SCAN": {"on_each_member's_sign": {"agree": 3, "disagree": 0}, "on_each_pair's_order": {"agree": 3, "disagree": 0}, "mean_difference": -5.0, "mean_absolute_difference_as_percent_of_the_mean_size": 4.5, "mean_absolute_difference_in_changes_between_members_as_percent_of_their_mean_size": 11.4}, "LDA against r²SCAN": {"on_each_member's_sign": {"agree": 3, "disagree": 0}, "on_each_pair's_order": {"agree": 3, "disagree": 0}, "mean_difference": -6.63, "mean_absolute_difference_as_percent_of_the_mean_size": 6.0, "mean_absolute_difference_in_changes_between_members_as_percent_of_their_mean_size": 13.9}}}]}